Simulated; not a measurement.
{"material": "amorphous Ta₄₀Zr₄₀Ge₂₀ oxide", "family": "optical oxide films and glasses", "design": {"base": "Zr", "second": "Ta", "second_percent": 40, "third": "Ge", "third_percent": 20, "fourth": null, "fourth_percent": 0}, "nominal_atomic_percent": {"Ge": 6.25, "O": 68.75, "Ta": 12.5, "Zr": 12.5}, "method": "One cell of this glass, which learned potentials quenched from the melt and DFT then relaxed. One cell's values scatter about the glass's. Springs kept the hot anions from pairing. So fast a quench leaves more disorder than a real glass has, and the composition may really crystallise or unmix. VASP then calculated the cells in r²SCAN+rVV10 at one k-point, without spin. A learned potential proposes how the ions follow a strain or a field, and directions in which it slides are pinned. That can leave one cell's modulus a fifth too high. The moduli are Voigt's averages, an upper bound. Neighbours are counted within 1.32 times the cation's usual distance to its three nearest anions, and their means are over the cations. The mean bond length averages each kind of bond's median. The formation energy is from the elements' crystals and molecules, with no correction. The electrons' responses are plain r²SCAN's. The spectrum is of independent electrons on a finer mesh, with the empty bands raised by HSE06's shift. Tauc's line is fitted where α is 30,000 to 200,000 per cm, and no gap is given where it ends well below the cells' lowest transitions. The index is at 633 nm, from ε∞ in a finite field, with that spectrum's dispersion.", "check_against_measurements": {"summary": "Against measurements on dense films and bulk glasses of oxides and oxynitrides, this method's mean error, and its root-mean-square error in a change, were: density 1% low and 5% (45 cases); Young's modulus 18% low and 21% (29 cases); index 1% high and 3% (34 cases); dielectric constant κ 3% low and 37% (76 cases); Tauc gap 13% low and 23% (31 cases, and 1 with no value). Over amorphous materials of all sorts, they were 1% high and 2% for 50 bond lengths, and 1% high and 13% for 53 coordination numbers. No formation energy or thermal conductivity was compared.", "properties": {"density": {"bar": "met", "least_change_taken_as_resolved": "12%"}, "Young's modulus": {"bar": "missed, with an error in a change of 21% (23% among films), against a bar of 11% and 64% for predicting no change", "least_change_taken_as_resolved": "26%"}, "refractive index": {"bar": "missed, with an error in a change of 4.1% among films, against a bar of 3.5% and 19% for predicting no change", "least_change_taken_as_resolved": "7%"}, "dielectric constant κ": {"bar": "missed, with an error in a change of 37% (45% among films), against a bar of 15% and 90% for predicting no change", "least_change_taken_as_resolved": "57%"}, "Tauc gap": {"bar": "missed, with an error in a change of 23%, against a bar of 9% and 39% for predicting no change", "least_change_taken_as_resolved": "26%"}, "mean bond length": {"bar": "missed, with an error in a change of 2.7% among films, against a bar of 2% and 22% for predicting no change", "least_change_taken_as_resolved": "4%"}, "mean coordination number": {"bar": "missed, with an error in a change of 13% (15% among films), against a bar of 10% and 69% for predicting no change", "least_change_taken_as_resolved": "17%"}}}, "known_limit": "In the comparison with measurements, five of nine films with much La or Zr had a calculated κ of 1.6 to 1.8 times the measured one, though two of LaLuO₃ had a third too little. So a rise in κ that comes from adding either may not be real.", "atoms_in_the_cell": {"Ge": 6, "O": 66, "Ta": 12, "Zr": 12}, "density_g_per_cm3": 6.066, "youngs_modulus_gpa": 96.679, "mean_coordination": 5.667, "mean_bond_length_angstrom": 2.003, "formation_energy_ev_per_atom": -3.006, "static_dielectric_constant": 16.275, "refractive_index": 2.043, "tauc_gap_ev": 5.045, "bulk_modulus_gpa": 71.849, "shear_modulus_gpa": 37.892, "electronic_dielectric_constant": 4.029, "hse06_gap_between_levels_at_gamma_ev": 4.892, "failures": [], "structure_from_the_learned_potential": {"cubic_cell_side_angstrom": 10.984, "positions_angstrom": {"Ge": [[8.686, 3.781, 5.699], [4.143, 9.818, 7.335], [2.515, 10.463, 4.63], [4.937, 10.304, 10.262], [2.204, 0.496, 8.978], [10.373, 3.886, 9.674]], "O": [[6.277, 5.198, 10.666], [6.854, 6.455, 5.514], [6.642, 10.676, 10.417], [3.027, 5.313, 3.959], [5.975, 9.598, 4.226], [7.726, 4.361, 7.121], [6.242, 9.035, 1.799], [2.128, 1.878, 7.962], [1.364, 10.044, 0.969], [8.562, 6.973, 0.5], [5.174, 9.137, 8.956], [2.005, 4.182, 6.231], [6.408, 2.113, 7.229], [0.32, 7.084, 3.512], [5.868, 5.72, 8.078], [5.936, 2.304, 10.859], [10.972, 3.284, 0.198], [5.815, 10.418, 6.916], [8.21, 10.916, 7.47], [3.569, 4.246, 10.929], [3.377, 10.906, 3.043], [2.799, 7.751, 2.083], [0.788, 2.286, 5.001], [10.692, 0.841, 6.764], [5.101, 7.206, 3.891], [7.841, 4.344, 4.326], [8.683, 1.221, 10.117], [6.285, 0.759, 2.178], [8.57, 2.03, 5.747], [3.863, 9.865, 0.59], [0.921, 1.702, 2.062], [8.225, 3.149, 1.035], [0.814, 4.129, 3.071], [4.416, 8.202, 6.594], [9.659, 2.167, 3.281], [8.254, 10.858, 4.548], [9.612, 5.069, 1.997], [3.631, 7.241, 10.561], [5.802, 1.308, 4.727], [3.898, 1.804, 1.385], [8.549, 0.04, 1.586], [3.343, 2.354, 4.057], [10.261, 4.259, 6.103], [7.005, 5.802, 2.253], [0.614, 10.87, 9.385], [8.698, 8.551, 3.014], [7.371, 8.393, 6.76], [0.066, 7.595, 0.649], [9.158, 5.082, 9.997], [7.657, 7.519, 9.138], [3.321, 10.914, 6.086], [5.132, 4.223, 5.642], [2.758, 9.857, 8.44], [0.816, 10.571, 4.332], [2.969, 5.97, 8.269], [4.528, 3.512, 8.731], [4.243, 0.727, 9.382], [0.939, 7.524, 9.299], [2.319, 1.452, 10.6], [1.447, 7.034, 6.151], [0.634, 4.571, 8.591], [10.15, 2.554, 8.562], [9.857, 6.722, 7.899], [3.098, 8.822, 4.391], [5.543, 3.559, 2.846], [9.249, 9.466, 9.395]], "Ta": [[7.04, 0.774, 6.053], [2.204, 0.635, 1.41], [1.235, 6.309, 7.858], [5.897, 8.151, 5.461], [4.134, 2.543, 10.465], [10.462, 3.313, 2.063], [7.546, 1.374, 0.538], [7.55, 10.002, 2.829], [2.114, 3.69, 4.438], [4.978, 1.874, 3.098], [5.757, 3.92, 7.31], [7.795, 5.161, 0.69]], "Zr": [[7.863, 6.46, 7.467], [0.631, 2.832, 7.017], [7.278, 9.465, 8.592], [6.082, 5.245, 3.942], [4.429, 8.884, 2.6], [9.882, 0.439, 8.646], [2.036, 8.222, 0.235], [2.103, 7.053, 4.204], [9.735, 7.54, 9.821], [9.86, 7.108, 2.197], [4.431, 5.684, 9.716], [10.262, 0.863, 4.767]]}}, "structure_relaxed_by_dft": {"cubic_cell_side_angstrom": 10.921, "positions_angstrom": {"Ge": [[8.566, 3.724, 5.561], [4.075, 9.663, 7.341], [2.519, 10.453, 4.631], [4.935, 10.329, 10.202], [2.194, 0.527, 8.907], [10.286, 3.871, 9.616]], "O": [[6.263, 5.189, 10.612], [6.709, 6.41, 5.468], [6.65, 10.65, 10.352], [3.199, 5.207, 3.898], [5.98, 9.52, 4.131], [7.658, 4.262, 7.054], [6.286, 8.938, 1.724], [2.095, 1.917, 7.889], [1.338, 9.98, 0.942], [8.553, 6.969, 0.563], [5.165, 9.13, 8.908], [1.879, 4.315, 6.194], [6.287, 2.002, 7.223], [0.504, 7.009, 3.467], [5.856, 5.666, 8.019], [5.886, 2.305, 10.816], [10.894, 3.279, 0.207], [5.748, 10.166, 6.705], [8.119, 10.816, 7.464], [3.559, 4.296, 10.919], [3.371, 10.906, 3.031], [2.843, 7.756, 2.029], [0.802, 2.281, 4.987], [10.611, 0.834, 6.725], [4.951, 7.198, 3.889], [7.58, 4.233, 4.272], [8.678, 1.26, 10.105], [6.232, 0.724, 2.143], [8.488, 1.974, 5.746], [3.863, 9.896, 0.597], [0.839, 1.676, 2.068], [8.179, 3.173, 1.083], [0.871, 4.128, 3.037], [4.338, 8.04, 6.611], [9.576, 2.243, 3.356], [8.225, 10.762, 4.536], [9.559, 5.078, 2.069], [3.699, 7.282, 10.459], [5.77, 1.279, 4.693], [3.822, 1.821, 1.385], [8.552, 0.092, 1.616], [3.309, 2.295, 4.123], [10.134, 4.254, 5.96], [6.854, 5.801, 2.285], [0.601, 10.846, 9.329], [8.762, 8.515, 3.024], [7.388, 8.291, 6.715], [0.155, 7.483, 0.595], [9.105, 5.099, 9.958], [7.65, 7.387, 9.084], [3.201, 10.816, 6.184], [5.0, 4.132, 5.648], [2.739, 9.761, 8.526], [0.829, 10.513, 4.282], [2.965, 5.924, 8.22], [4.473, 3.509, 8.711], [4.217, 0.778, 9.29], [0.968, 7.473, 9.176], [2.274, 1.479, 10.537], [1.556, 7.062, 6.054], [0.63, 4.524, 8.536], [10.011, 2.564, 8.474], [9.849, 6.632, 7.803], [3.181, 8.851, 4.37], [5.418, 3.522, 2.777], [9.211, 9.373, 9.352]], "Ta": [[6.985, 0.719, 6.021], [2.154, 0.638, 1.402], [1.25, 6.249, 7.709], [5.831, 8.14, 5.468], [4.074, 2.579, 10.438], [10.389, 3.315, 2.076], [7.5, 1.393, 0.565], [7.556, 9.911, 2.798], [2.112, 3.685, 4.436], [4.907, 1.827, 3.084], [5.706, 3.846, 7.282], [7.737, 5.191, 0.771]], "Zr": [[7.845, 6.351, 7.381], [0.567, 2.862, 6.979], [7.265, 9.318, 8.56], [5.82, 5.21, 3.92], [4.461, 8.894, 2.536], [9.793, 0.432, 8.611], [2.056, 8.208, 0.126], [2.315, 7.019, 4.121], [9.725, 7.427, 9.758], [9.942, 7.09, 2.212], [4.444, 5.677, 9.655], [10.198, 0.836, 4.743]]}}, "run_times": ["melt and quench on the learned potential PET-MAD-S 1.6, 6 runs (96 atoms): 7,185 to 11,052 s each on 4 vCPUs (AMD EPYC).", "r²SCAN+rVV10 relaxation in VASP, 6 runs (96 atoms): 787 to 2,056 s each on 16 vCPUs (AMD EPYC, Intel Xeon).", "r²SCAN response to a field in VASP, 4 runs (96 atoms): 1,198 to 2,795 s each on 16 vCPUs (AMD EPYC, Intel Xeon).", "r²SCAN+rVV10 force constants in VASP, 4 runs (96 atoms): 597 to 1,099 s each on 16 vCPUs (AMD EPYC, Intel Xeon).", "r²SCAN+rVV10 elastic constants in VASP, 6 runs (96 atoms): 1,312 to 2,563 s each on 16 vCPUs (AMD EPYC, Intel Xeon).", "HSE06 levels in VASP, 4 runs (96 atoms): 140 to 295 s each on 16 vCPUs (AMD EPYC).", "r²SCAN optical spectrum in VASP, 4 runs (96 atoms): 374 to 1,160 s each on 16 vCPUs (AMD EPYC, Intel Xeon)."]}